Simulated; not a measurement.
{"material": "amorphous Si₄₉Al₁₇B₁₇Ca₁₇ oxide", "nominal_atomic_percent": {"Al": 6.39, "B": 6.39, "Ca": 6.39, "O": 62.41, "Si": 18.42}, "how_its_cells_were_made": "The learned potential PET-MAD-S 1.6 cooled 6 melts of about 99 atoms (starting temperature 4000 to 4500 K) at 110 to 120 K/ps, with its pressure corrected to DFT's, to 45% of their starting temperature, and then to 300 K in a few ps. VASP, in r²SCAN+rVV10 without spin, then relaxed each glass's atoms and volume at 0 K. Springs kept the hot anions from pairing. So fast a quench leaves more disorder than a real glass has, and the composition may really crystallise or unmix.", "cell": "Number 1 of 6. One cell's values scatter about the glass's.", "atoms_in_the_cell": {"Al": 6, "B": 6, "Ca": 6, "O": 60, "Si": 18}, "structure": {"method": "A learned potential's quench, last relaxed in r²SCAN+rVV10 by our DFT code.", "cubic_cell_side_angstrom": 10.967, "positions_angstrom": {"Al": [[5.63, 1.94, 2.49], [3.34, 1.82, 6.02], [0.63, 7.09, 7.68], [0.51, 4.06, 1.63], [10.55, 0.28, 9.42], [5.42, 7.94, 5.05]], "B": [[9.88, 1.0, 4.26], [4.29, 4.75, 10.0], [3.95, 10.22, 5.03], [10.62, 4.14, 7.78], [2.42, 10.93, 10.38], [10.11, 9.69, 3.28]], "Ca": [[10.0, 4.7, 4.87], [2.49, 4.63, 6.95], [2.48, 7.41, 4.08], [8.05, 0.21, 0.63], [2.11, 9.77, 7.39], [5.99, 5.2, 3.21]], "O": [[10.79, 3.58, 9.09], [4.68, 3.03, 1.6], [4.08, 2.89, 7.24], [9.83, 0.06, 3.21], [1.77, 5.45, 4.97], [10.08, 3.68, 0.73], [2.8, 3.08, 4.95], [4.68, 10.03, 8.47], [3.73, 5.57, 9.03], [5.1, 8.1, 6.73], [9.19, 8.8, 2.78], [5.0, 3.67, 9.61], [2.52, 10.13, 0.53], [8.21, 4.26, 3.51], [6.38, 8.11, 9.02], [10.86, 8.25, 8.71], [9.45, 9.34, 5.8], [5.72, 1.38, 8.71], [0.69, 3.65, 3.35], [8.27, 3.45, 9.7], [10.48, 0.72, 7.74], [2.92, 9.43, 5.3], [3.63, 7.99, 10.39], [1.92, 1.1, 6.78], [6.01, 10.77, 10.79], [4.01, 5.09, 0.33], [4.64, 6.65, 4.33], [4.26, 0.49, 5.42], [7.22, 5.62, 8.74], [7.03, 9.77, 7.04], [0.26, 3.19, 6.72], [0.22, 9.13, 3.93], [3.51, 0.71, 10.0], [1.31, 10.88, 9.61], [6.68, 3.46, 7.54], [0.8, 8.04, 6.2], [1.57, 6.38, 10.41], [9.79, 1.47, 10.43], [6.17, 2.76, 3.98], [0.5, 5.81, 1.82], [7.41, 1.9, 2.08], [0.4, 5.39, 7.6], [9.83, 6.88, 4.83], [2.15, 7.77, 1.63], [7.11, 6.97, 2.57], [8.24, 7.49, 7.27], [3.15, 4.7, 2.84], [5.0, 9.52, 4.25], [4.46, 8.82, 1.82], [8.72, 7.39, 9.94], [9.2, 4.35, 7.37], [8.88, 1.92, 4.36], [10.79, 8.04, 0.43], [6.89, 9.65, 2.51], [2.34, 7.42, 8.11], [9.53, 9.95, 10.11], [1.99, 3.43, 0.89], [4.84, 0.43, 2.48], [10.89, 1.0, 5.16], [7.25, 8.3, 4.82]], "Si": [[9.98, 8.41, 10.04], [10.54, 8.23, 5.18], [2.84, 6.87, 9.53], [5.31, 9.92, 2.64], [3.41, 3.96, 1.38], [0.35, 1.54, 6.65], [5.04, 0.23, 9.63], [7.65, 7.15, 8.77], [7.89, 4.2, 8.32], [2.09, 4.18, 4.02], [9.77, 3.08, 10.25], [0.93, 6.95, 0.85], [8.03, 8.75, 6.27], [5.77, 9.03, 7.83], [3.22, 8.72, 0.82], [5.35, 2.85, 8.24], [7.75, 2.74, 3.48], [7.69, 8.3, 3.09]]}}, "density": {"method": "The volume that VASP's r²SCAN+rVV10 gave after the learned potential's quench.", "known_error": "It was 4% from the measured density (root mean square) in 45 oxide glasses and dense films.", "g_per_cm3": 2.43}, "thermal_conductivity": {"method": "Calculated by the harmonic theory of Allen and Feldman, in r²SCAN+rVV10 without spin, by our plane-wave PAW DFT code. That relaxed the cell's atoms again at its volume, to 0.003 eV/Å, and found its force constants by perturbation theory, at 500 eV and Γ. They were interpolated to 4×4×4 wavevectors, with the long-ranged forces of the Born charges. A mode's diffusivity sums its couplings to the others by the heat flux, and we gave that sum's delta function a Gaussian's standard deviation of 1.5 meV, which is four spacings of the lower half of the modes. The modes have Bose–Einstein statistics, and the structure is frozen at every temperature. Anharmonicity, the long free paths of sound waves, any electrons' heat and a film's interfaces are left out.", "known_error": "It usually reads low, and it failed its check on films. For about 55 bulk oxide glasses at room temperature, it gave a median 0.8 of the measured value, and 0.65 to 1.1 for eight in ten. About a quarter of those were measured as diffusivities, which we multiplied by our own heat capacities. For 19 oxide and nitride films the median was 0.8 too, but that range was 0.5 to 1.6, and it predicted the changes between one laboratory's films no better than assuming none. In–Zn and In–Ga–Zn oxides read 0.45 to 0.75, and no oxide of Hf or Zr could be checked. Other temperatures are nearly unchecked, and the cold values can be much lower still, as Si₃N₄'s was at 100 K.", "cautions": ["Some of these results are doubtful; see the notes after them."], "at_300_k_w_per_m_k": 0.783, "along_x_y_and_z_at_300_k_w_per_m_k": [0.768, 0.909, 0.671], "by_temperature_w_per_m_k": {"100 K": 0.427, "150 K": 0.569, "200 K": 0.665, "250 K": 0.732, "300 K": 0.783, "400 K": 0.851, "500 K": 0.893, "600 K": 0.921}, "notes_on_the_results": {"cautions": ["In this cell, some interpolated modes away from Γ are imaginary, and are left out."]}}, "dielectric_response": {"method": "Perturbation theory in r²SCAN+rVV10 by our DFT code, on a shifted 2×2×2 mesh, with the ions' part from the harmonic modes at Γ. One soft mode can dominate that part in a cell.", "known_error": "These weren't themselves checked against measurements. In 356 oxide cells both constants were a median 2% above those of a method in VASP, whose static constant erred by about 25% against measured oxides. That one was 1.6 to 1.8 times too high for five of nine films with much La or Zr, and only 0.4 to 0.6 of the four highest measured constants, those of Nb₂O₅, SrTa₂O₆, LaLuO₃ and a bismuth borate.", "electronic_dielectric_constant": 2.37, "static_dielectric_constant": 6.48, "mean_born_charges_e": {"Al": 2.6, "B": 2.25, "Ca": 2.37, "O": -1.64, "Si": 3.07}}, "run_times": ["r²SCAN+rVV10 relaxation, perturbation theory with a field and Allen–Feldman sums in our DFT code (96 atoms): 261 s on 16 vCPUs (AMD EPYC)."]}